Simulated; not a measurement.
{"formula": "Ba8PdAu2", "space_group": "C2/m", "property": "plasma frequency and Fermi velocity", "method": {"name": "r²SCAN", "program": "The DFT code and BoltzTraP2 26.3.1", "known_error": "In our tests on 28 metals, its plasma frequencies missed the measured ones by 13% in the median and were mostly too high, most of all in the magnets Fe and FeSn, at 1.7 and 2.6 times the measured."}, "notes": ["BoltzTraP2 interpolated the bands from 2234 irreducible k-points. The sums over the Fermi surface are at 300 K, without spin–orbit coupling. The plasma frequency is Drude's, unscreened. All electrons are taken to have one mean free path λ, which isn't calculated. Correlations that make electrons heavier are left out."], "values": {"plasma_frequency_eV": 1.58, "rms_fermi_velocity_1e5_m_per_s": 2.18, "resistivity_times_mean_free_path_1e-16_ohm_m2": 47.4, "lowest_plasma_frequency_eV": 1.41, "highest_plasma_frequency_eV": 1.76, "resistivity_times_mean_free_path_along_best_axis_1e-16_ohm_m2": 39.0, "resistivity_times_mean_free_path_along_worst_axis_1e-16_ohm_m2": 56.0}, "structure": {"cell": {"a": 14.066, "b": 10.172, "c": 7.953, "beta": 108.28}, "sites": [["Ba", "4i", 0.1357, 0, 0.7523], ["Ba", "4i", 0.4259, 0, 0.2413], ["Ba", "8j", 0.1457, 0.2062, 0.2512], ["Pd", "2a", 0, 0, 0], ["Au", "4i", 0.3105, 0, 0.5422]], "relaxed_in": "r²SCAN", "starting_structure": "a calculated one from the Alexandria database"}, "ground_state": {"method": "r²SCAN", "program": "dft", "energy_above_hull_meV_per_atom": 23, "magnetic_order": "none"}, "notes_on_the_results": {"notes": ["The plasma frequency is 1.76 eV at 14° from c, 1.53 at 14° from the normal to the bc plane and 1.41 along b, with a root mean square of 1.58. On their own k-mesh, these sums have 0.98 states per eV and atom at the Fermi level.", "The resistivity times λ is 39.0 × 10⁻¹⁶ Ω m² at 8° from c, 50.4 at 8° from the normal to the bc plane and 56.0 along b, with a harmonic mean of 47.4."]}, "run_times": {"this_property": ["r²SCAN single point with band energies, 10 runs (11 atoms, 105 k-points): from 18 s (bands at 46 k-points) to 93 s (bands at 1,117 k-points) on 16 vCPUs (AMD EPYC), summing to 8.5 min.", "BoltzTraP2, band interpolation and Boltzmann transport, 5 runs (11 atoms): from 2 s (7 bands, 46 irreducible k-points) to 31 s (8 bands, 2,234 irreducible k-points) on 4 vCPUs (AMD EPYC), summing to 46 s.", "Together these used 2.3 vCPU-hours."]}}